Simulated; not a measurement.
{"material": "amorphous Hf₇₉Ba₁₂Al₉ oxide", "nominal_atomic_percent": {"Al": 3.17, "Ba": 4.23, "Hf": 27.87, "O": 64.73}, "how_its_cells_were_made": "The learned potential PET-MAD-S 1.6 cooled 6 melts of about 100 atoms (starting temperature 4400 to 4500 K) at 97 to 99 K/ps, with its pressure corrected to DFT's, to 45% of their starting temperature, and then to 300 K in a few ps. VASP, in r²SCAN+rVV10 without spin, then relaxed each glass's atoms and volume at 0 K. Springs kept the hot anions from pairing. So fast a quench leaves more disorder than a real glass has, and the composition may really crystallise or unmix.", "cell": "Number 5 of 6. One cell's values scatter about the glass's.", "atoms_in_the_cell": {"Al": 4, "Ba": 4, "Hf": 27, "O": 64}, "structure": {"method": "A learned potential's quench, last relaxed in r²SCAN+rVV10 by our DFT code.", "cubic_cell_side_angstrom": 10.995, "positions_angstrom": {"Al": [[0.77, 3.73, 5.0], [0.64, 8.26, 7.17], [10.33, 9.92, 9.31], [6.83, 6.61, 9.63]], "Ba": [[5.77, 3.56, 3.2], [2.01, 10.93, 4.58], [4.87, 3.46, 9.73], [10.14, 7.07, 4.31]], "Hf": [[9.46, 7.18, 0.09], [1.7, 3.21, 2.32], [7.17, 6.75, 2.43], [9.45, 3.99, 1.99], [8.94, 1.68, 4.72], [2.8, 0.34, 0.39], [5.43, 6.03, 5.83], [4.73, 7.28, 0.67], [2.62, 10.58, 8.35], [9.06, 4.33, 9.61], [1.81, 8.09, 1.75], [8.08, 0.63, 8.29], [9.82, 9.88, 1.93], [5.12, 9.99, 2.35], [8.25, 7.94, 7.43], [0.02, 1.85, 7.38], [7.31, 9.98, 4.28], [1.46, 5.37, 0.01], [5.59, 9.84, 9.42], [2.37, 6.75, 5.28], [0.59, 5.08, 7.85], [3.69, 3.43, 6.12], [10.95, 1.84, 10.76], [3.57, 6.76, 8.4], [5.16, 0.67, 6.12], [7.65, 4.15, 6.94], [7.62, 1.34, 0.85]], "O": [[2.3, 5.1, 9.23], [6.32, 10.87, 7.71], [3.8, 8.4, 2.25], [10.13, 7.44, 6.99], [4.4, 2.01, 4.87], [2.25, 3.09, 4.25], [1.5, 3.42, 6.86], [0.55, 9.42, 2.67], [7.14, 4.86, 9.17], [6.96, 10.97, 2.19], [1.32, 8.56, 5.61], [10.08, 9.13, 10.86], [5.32, 9.27, 0.35], [1.32, 0.51, 7.06], [6.19, 2.59, 0.81], [2.78, 6.92, 0.25], [9.33, 0.94, 6.68], [4.37, 2.1, 7.45], [1.68, 6.86, 7.56], [10.8, 5.7, 9.72], [8.9, 9.66, 8.32], [0.32, 6.79, 1.05], [3.64, 10.52, 6.67], [7.12, 7.2, 0.32], [0.28, 3.74, 0.79], [6.57, 8.57, 2.98], [2.04, 9.63, 0.4], [8.63, 6.89, 9.27], [3.87, 0.5, 2.06], [9.61, 4.65, 7.53], [7.24, 6.18, 6.83], [6.49, 8.17, 8.67], [0.78, 5.43, 5.63], [10.11, 0.7, 9.18], [10.92, 3.16, 9.07], [5.47, 5.86, 1.74], [4.07, 0.27, 9.73], [3.75, 8.84, 8.84], [0.06, 4.05, 3.3], [2.82, 4.22, 1.13], [7.93, 2.64, 8.32], [8.55, 5.38, 3.01], [7.14, 0.83, 5.22], [7.93, 8.68, 5.59], [7.19, 0.22, 10.16], [4.21, 5.08, 7.51], [9.79, 0.59, 0.92], [9.0, 8.0, 2.01], [6.31, 6.18, 4.15], [5.0, 6.37, 9.85], [9.19, 10.67, 3.73], [4.04, 7.41, 6.41], [5.84, 4.0, 6.0], [8.91, 5.24, 0.47], [1.61, 1.01, 9.81], [1.36, 1.47, 1.41], [0.82, 9.37, 8.52], [8.39, 3.45, 5.27], [1.8, 6.96, 3.43], [10.87, 2.21, 5.27], [8.5, 2.38, 2.71], [3.7, 5.22, 4.92], [9.01, 2.78, 10.99], [5.23, 10.31, 4.4]]}}, "density": {"method": "The volume that VASP's r²SCAN+rVV10 gave after the learned potential's quench.", "known_error": "It was 4% from the measured density (root mean square) in 45 oxide glasses and dense films.", "g_per_cm3": 8.12}, "thermal_conductivity": {"method": "Calculated by the harmonic theory of Allen and Feldman, in r²SCAN+rVV10 without spin, by our plane-wave PAW DFT code. That relaxed the cell's atoms again at its volume, to 0.003 eV/Å, and found its force constants by perturbation theory, at 500 eV and Γ. They were interpolated to 4×4×4 wavevectors, with the long-ranged forces of the Born charges. A mode's diffusivity sums its couplings to the others by the heat flux, and we gave that sum's delta function a Gaussian's standard deviation of 1.1 meV, which is four spacings of the lower half of the modes. The modes have Bose–Einstein statistics, and the structure is frozen at every temperature. Anharmonicity, the long free paths of sound waves, any electrons' heat and a film's interfaces are left out.", "known_error": "It usually reads low, and it failed its check on films. For about 55 bulk oxide glasses at room temperature, it gave a median 0.8 of the measured value, and 0.65 to 1.1 for eight in ten. About a quarter of those were measured as diffusivities, which we multiplied by our own heat capacities. For 19 oxide and nitride films the median was 0.8 too, but that range was 0.5 to 1.6, and it predicted the changes between one laboratory's films no better than assuming none. In–Zn and In–Ga–Zn oxides read 0.45 to 0.75, and no oxide of Hf or Zr could be checked. Other temperatures are nearly unchecked, and the cold values can be much lower still, as Si₃N₄'s was at 100 K.", "at_300_k_w_per_m_k": 0.736, "along_x_y_and_z_at_300_k_w_per_m_k": [0.746, 0.704, 0.757], "by_temperature_w_per_m_k": {"100 K": 0.366, "150 K": 0.499, "200 K": 0.603, "250 K": 0.68, "300 K": 0.736, "400 K": 0.807, "500 K": 0.847, "600 K": 0.871}}, "dielectric_response": {"method": "Perturbation theory in r²SCAN+rVV10 by our DFT code, on a shifted 2×2×2 mesh, with the ions' part from the harmonic modes at Γ. One soft mode can dominate that part in a cell.", "known_error": "These weren't themselves checked against measurements. In 356 oxide cells both constants were a median 2% above those of a method in VASP, whose static constant erred by about 25% against measured oxides. That one was 1.6 to 1.8 times too high for five of nine films with much La or Zr, and only 0.4 to 0.6 of the four highest measured constants, those of Nb₂O₅, SrTa₂O₆, LaLuO₃ and a bismuth borate.", "electronic_dielectric_constant": 3.97, "static_dielectric_constant": 17.6, "mean_born_charges_e": {"Al": 2.85, "Ba": 2.84, "Hf": 4.84, "O": -2.4}}, "run_times": ["r²SCAN+rVV10 relaxation, perturbation theory with a field and Allen–Feldman sums in our DFT code (99 atoms): 852 s on 16 vCPUs (AMD EPYC)."]}